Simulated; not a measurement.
{"formula": "La4AgIn3", "space_group": "P4/mmm", "property": "magnetic moments under pressure", "method": {"name": "r²SCAN, from cells of slightly less and more volume with the shape and atoms relaxed, at 0 K", "program": "dft", "known_error": "In our tests of r²SCAN on three strongly magnetic metals, the net moment's fall with pressure was within 12% of the measured one in two of them, but three times too small in YFe₂, and in 29 crystals whose d ln m/d ln V was 1 or more, another meta-GGA found no magnetic order in half, and typically differed by a factor of two in the rest."}, "caution": "The crystal's structure or ground state is in some doubt; see the notes after the results.", "values": {"log_moment_slope_with_log_volume": 0.96, "hydrostatic_bulk_modulus_GPa": 49.4}, "structure": {"cell": {"a": 3.754, "c": 17.074}, "sites": [["La", "2g", 0, 0, 0.1163], ["La", "2g", 0, 0, 0.3714], ["Ag", "1c", 0.5, 0.5, 0], ["In", "1d", 0.5, 0.5, 0.5], ["In", "2h", 0.5, 0.5, 0.2407]], "relaxed_in": "r²SCAN", "starting_structure": "a calculated one from the Alexandria database"}, "ground_state": {"method": "r²SCAN", "program": "dft", "energy_above_hull_meV_per_atom": 21, "magnetic_order": "ferrimagnetic", "kind_of_order_is_decided_in_this_method": false}, "notes_on_the_results": {"notes": ["With 2% less and more volume (steps of 0.02 in ln V), and the shape and atoms relaxed, in the same magnetic order, the pressure changes by +1.02 and −0.95 GPa, which is a bulk modulus of 49.4 GPa. Each 1% of volume changes a by 0.44% and c by 0.11%.", "The integral of the spin density's size, which is 0.10 μB per atom, changes by −2.24% when squeezed and by +1.60% when stretched, so d ln m/d ln V is 0.96. The net moment changes by +0.029 and −0.025 μB per formula unit.", "The remaining notes are on the crystal's structure and ground state.", "The magnetic order is undecided, since the lowest states are too close to rank with confidence. DFT often gives a metal weak moments that the real one lacks, so this one's may not be real."]}, "run_times": {"this_property": ["r²SCAN relaxation in a fixed cell, 5 runs (8 atoms, 507 k-points, spin-polarised): from 17 s (1 step) to 40 s (2 steps) on 16 vCPUs, summing to 2.4 min."]}}